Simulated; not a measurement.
{"formula": "La2NiPdN", "space_group": "P4/mmm", "property": "magnetic ground state among collinear orders", "method": {"name": "r²SCAN", "program": "dft", "known_error": "On metals of V to Ni other than oxides and halides in our tests, it told rightly whether a magnet has a net moment or is an antiferromagnet in 82 of 96, made strong magnets' net moments 14% too large on average, and gave moments to 13 of 22 that have no magnetic order. Its competing phases and elements may have used any of our builds. Put on one zero, their energies agreed within 0.13 meV per atom in nine of ten, but about one magnetic run in fifty ended in another state."}, "notes": ["The moments are spins alone, and a site's is that within a sphere whose radius is about 0.4 of its atom's shortest bond.", "Moments that are too large can reverse the polarisation's sign, as they do in iron.", "In our tests r²SCAN made most magnetic metals' net moments too large, a few by over half. A weak moment can be several times too large, and even a large one may not be real."], "caution": "Some of these results are doubtful; see the notes after them.", "structure": {"cell": {"a": 5.187, "c": 3.676}, "sites": [["La", "2e", 0, 0.5, 0.5], ["Ni", "1a", 0, 0, 0], ["Pd", "1c", 0.5, 0.5, 0], ["N", "1b", 0, 0, 0.5]], "relaxed_in": "r²SCAN", "starting_structure": "a calculated one from the Alexandria database"}, "values": {"magnetic_order": "ferromagnetic", "kind_of_order_is_decided_in_this_method": true, "net_moment_μB_per_formula_unit": 0.4, "magnetisation_T": 0.048, "site_moments_μB": {"Ni": 0.31, "N": 0.1}, "spin_polarisation_at_fermi_level_percent": -12, "list_of_orders": [{"order": "parallel spins", "energy_meV_per_magnetic_atom": 0}, {"order": "spins opposed in half of the Ni–Ni pairs at 5.19 Å", "energy_meV_per_magnetic_atom": 7.1}, {"order": "spins opposed in all of the Ni–Ni pairs at 5.19 Å", "energy_meV_per_magnetic_atom": 9.2}, {"order": "no moments", "energy_meV_per_magnetic_atom": 10.8}]}, "ground_state": {"method": "r²SCAN", "program": "dft", "energy_above_hull_meV_per_atom": 98}, "notes_on_the_results": {"notes": ["By their coarse meshes of k-points, the list's energies can be several meV off.", "The polarisation is averaged over about 0.1 eV, and is negative since it favours the minority spin.", "The pairs that N bridges at over 140° are Ni–N–Ni at 3.68 Å (180°). DFT often gives a metal weak moments that the real one lacks, so this one's may not be real.", "This is the lowest state found from nine collinear starts. The list's distances and energies, per Ni, are from rougher runs with fewer k-points, on the structure relaxed from parallel spins. With the full k-points, and relaxed only where that promised a gain, the best other state lies 4.4 meV per Ni higher."]}}